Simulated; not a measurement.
{"formula": "Pb2Hg4O(NO3)6", "space_group": "Fd-3m", "property": "spin–orbit splittings at the band edges", "method": {"name": "r²SCAN with spin–orbit coupling", "program": "dft", "known_error": "In our tests on 11 semiconductors with no atom heavier than tellurium, r²SCAN's split-off energies were typically 5% under the measured ones (in Carrier and Wei, arXiv:cond-mat/0403409), while its gaps are usually too narrow, and its spin splittings have had only one test against measurement (Sakano et al., arXiv:1205.3005)."}, "notes": ["The bands, and so the gap, were made self-consistent with spin–orbit coupling, with no atom moved.", "The crystal has an inversion, which with time reversal keeps every level twofold, so no band's spins are split.", "Coordinates of k are in the reciprocal axes of the conventional cell.", "The remaining notes are on the crystal's structure and ground state.", "The gap in r²SCAN is typically 20 to 30% too narrow, by our tests."], "values": {"r²SCAN_gap_without_the_coupling_eV": 2.51, "r²SCAN_gap_with_the_coupling_eV": 2.46, "valence_top_at": "near k = (0.83, 0, 0)", "conduction_bottom_at": "Γ", "valence_spin_splitting_meV": 0, "valence_spin_splitting_coefficient_α_eV_Å": 0, "conduction_spin_splitting_meV": 0, "conduction_spin_splitting_coefficient_α_eV_Å": 0}, "structure": {"origin_choice": 2, "cell": {"a": 15.53}, "sites": [["Pb", "16c", 0, 0, 0], ["Hg", "32e", 0.4539, 0.4539, 0.4539], ["N", "48f", 0.3622, 0.125, 0.125], ["O", "8b", 0.375, 0.375, 0.375], ["O", "48f", 0.2811, 0.125, 0.125], ["O", "96g", 0.0755, 0.0755, 0.8477]], "relaxed_in": "r²SCAN", "starting_structure": "a calculated one from the Materials Project"}, "ground_state": {"method": "r²SCAN", "program": "dft", "energy_above_hull_meV_per_atom": 0, "magnetic_order": "none"}, "notes_on_the_results": {"notes": ["Without the coupling, neither edge is a threefold level that lies clear of the other bands, so no split-off energy is given."]}, "run_times": {"this_property": ["r²SCAN+SOC single point with band energies (62 atoms, 16 k-points, with a search for the band edges over many further k-points): 36 s on 16 vCPUs (AMD EPYC)."]}}